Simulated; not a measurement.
{"formula": "Rb4Ca3H10", "space_group": "I4/mmm", "property": "lattice thermal conductivity", "of": {"temperature_K": 300}, "method": {"name": "the phonons' Boltzmann equation with three-phonon, four-phonon and isotope scattering, and wave-like tunnelling between branches, on forces from r²SCAN", "program": "The DFT code, phono3py 4.13 and FourPhonon 1.3, with our own scripts for the force constants", "known_error": "In our tests near 300 K, some in PBEsol, crystals that were too anharmonic for this method or had imaginary modes came out at 0.3 to 4 times the measured value."}, "notes": ["The crystal is taken as perfectly ordered, and any mixing of its elements on one kind of site, as in a solid solution, would usually lower the conductivity, and greatly if their masses differ widely.", "An element's sites are numbered in the order in which the structure lists them.", "Wavevectors q are in the reciprocal axes of the conventional cell.", "The remaining notes are on the crystal's structure and ground state.", "The gap in r²SCAN is typically 20 to 30% too narrow, by our tests."], "caution": "Some of these results are doubtful; see the notes after them.", "values": {"conductivity_W_per_m_K": null}, "structure": {"cell": {"a": 4.504, "c": 32.804}, "sites": [["Rb", "4e", 0, 0, 0.2963], ["Rb", "4e", 0, 0, 0.4314], ["Ca", "2a", 0, 0, 0], ["Ca", "4e", 0, 0, 0.1381], ["H", "4c", 0, 0.5, 0], ["H", "4e", 0, 0, 0.069], ["H", "4e", 0, 0, 0.2079], ["H", "8g", 0, 0.5, 0.1376]], "relaxed_in": "r²SCAN", "starting_structure": "a calculated one from the Alexandria database"}, "ground_state": {"method": "r²SCAN", "program": "dft", "energy_above_hull_meV_per_atom": 7, "magnetic_order": "none"}, "notes_on_the_results": {"notes": ["The conductivity isn't settled, since at 300 K the calculated widths of its phonons are on average 8.1% of their frequencies, and we trust this perturbation theory only up to 8%. The fitted force constants give no imaginary phonon.", "The solution itself came to 2.60 W/(m K), as a mean over directions. That and the figures below may be far off, and count as no values. In our tests, crystals that were too anharmonic mostly came out at 0.4 to 0.9 times their measured conductivities, but CuI at 4 times. The force constants were fitted to the forces in 68 randomly displaced supercells, with Born charges found by perturbation theory with r²SCAN.", "By direction, the solution came to 3.16 W/(m K) in the plane of a and b, and 1.48 along c.", "The heat capacity is 1.44 MJ/(m³ K). In displacements as large as classical thermal motion's, the cubic forces are 21% of the harmonic ones. The strongest bonds set that figure, which says little of a loosely held atom. Over all the modes, most of which carry little heat, the phonons' widths are on average 8.1% of their frequencies. Four-phonon collisions make 20% of the scattering of those that carry the heat.", "Half of the heat is carried by phonons below 44 cm⁻¹, and nine tenths below 271, in a spectrum that reaches 1319 and whose widest gap runs from 727 to 893. Half is carried by free paths of over 15 nm, in modes that hold 1.7% of the heat capacity. Half is carried by phonons that are faster than 2.5 km/s, and half by those that live longer than 9.9 ps. These medians follow whichever modes still carry the heat, so more scattering can raise them. Those figures are of the mean over directions. In the worst one, half of the heat is carried by modes that hold 0.13% of the heat capacity, and the carriers' velocities have a median component that way of 1.9 km/s, and their lifetimes a median of 29 ps. In the best, those are 1.3%, 2.3 km/s and 4.5 ps.", "By frequency, in steps of 50 cm⁻¹ from zero, the shares of the heat are 54, 6, 7, 23, 0, 1, 1, 2 and 2%, with 5% above 450. By branch, counted from the lowest at each wavevector, the first 6 carry 18, 14, 17, 3, 5 and 1%, and the other 45 together 43%.", "These are the 8 modes with the largest shares of the heat on this mesh of 486 wavevectors, each with its number of equivalent wavevectors, its frequency, speed and lifetime, and their joint share: branch 3 at q = (1/9, 0, 1/3), ×8, 37 cm⁻¹, 3.6 km/s, 29 ps, 7.0%; branch 3 at q = (1/9, 0, 0), ×4, 35 cm⁻¹, 3.6 km/s, 26 ps, 3.7%; branch 1 at q = (1/9, 0, 1/3), ×8, 23 cm⁻¹, 2.4 km/s, 29 ps, 3.1%; branch 1 at q = (1/9, 0, 0), ×4, 20 cm⁻¹, 2.5 km/s, 45 ps, 2.9%; branch 5 at q = (1/9, 0, 2/3), ×8, 43 cm⁻¹, 3.0 km/s, 21 ps, 2.6%; branch 2 at q = (1/9, 0, 1/3), ×8, 23 cm⁻¹, 2.4 km/s, 23 ps, 2.4%; branch 3 at q = (0, 0, 1/3), ×2, 15 cm⁻¹, 4.2 km/s, 78 ps, 2.1%; branch 1 at q = (1/9, 0, 2/3), ×8, 26 cm⁻¹, 2.2 km/s, 29 ps, 2.0%. The modes nearest Γ also stand for the longer waves that the mesh misses, so their shares, and those of the lowest frequencies, depend on the mesh. The four-phonon rates are sampled at random, so the lifetime and share of a mode that is scattered mostly that way can be far off.", "It would be 26% higher without four-phonon scattering, 2% higher with one isotope of each element, and 2% lower by relaxation times, which treat every collision as resisting the flow. Tunnelling between modes gives 13% of it, or 0.33 W/(m K), which is left out of the shares of the heat above. Our own correction for the longest sound waves, which phono3py's mesh samples poorly, gives 8% of the conductivity. In grains of 100 nm, whose walls scatter every phonon, it is 2.01 W/(m K), or 77% as much. That includes 0.33 W/(m K) of tunnelling, which was calculated again with the walls' scattering added to the modes' widths. Of the heat in those grains, tunnelling aside, half is carried below 126 cm⁻¹ and nine tenths below 366, and the lowest three branches carry 36%. With tunnelling, the conductivity within such a grain is 2.51 W/(m K) along a, 2.51 along b and 1.02 along c. Tunnelling isn't calculated again for the mean values without four-phonon scattering and with one isotope of each element, but is held at 0.33 W/(m K).", "By the fitted force constants, the lowest optical mode at Γ is 39 cm⁻¹, moving the atoms mostly perpendicular to c, with 82% of its kinetic energy on Rb (58% on Rb1 and 24% on Rb2) and 17% on Ca (17% on Ca2); and the lowest mode of the waves that double the cell, at the zone-boundary point q = (0, 0, 1), is 21 cm⁻¹, moving the atoms mostly perpendicular to c, with 72% of its kinetic energy on Rb (51% on Rb2 and 21% on Rb1) and 26% on Ca (15% on Ca2 and 11% on Ca1). Under 40 cm⁻¹ the fit can be off by tens of cm⁻¹, and can hide a weak instability. A mode can be low because its atoms are heavy, so these shares needn't show which atom is held most loosely.", "At 300 K its phonons are strongly damped. Heat then also shifts their frequencies, which is left out, and can change the value by a third or more. Hydrogen's zero-point motion is large, and its effect on the force constants is left out. In our test, r²SCAN gave LiH 1.5 times its measured conductivity, and NaH 3 times a pressed pellet's.", "A separate calculation of its harmonic spectrum, by frozen waves, found no imaginary mode at its own wavevectors."]}, "run_times": {"this_property": ["Drawing of randomly displaced supercells: 1 s on 4 vCPUs (AMD EPYC).", "r²SCAN single point, 72 runs: from 5 s (85 atoms, 4 k-points) to 36 s (85 atoms, 18 k-points) on 16 vCPUs, summing to 16 min.", "r²SCAN DFPT permittivity and Born charges with their ground state (17 atoms, 25 k-points, further k-points of its own for the field's response): 16 s on 16 vCPUs (Intel Xeon).", "phono3py and FourPhonon, phonon Boltzmann transport with three-phonon scattering and randomly sampled four-phonon processes, after a fit of force constants to given forces (17 atoms, 486 three-phonon q-points): 6.0 min on 16 vCPUs (Intel Xeon).", "Together these used 6.0 vCPU-hours."]}}